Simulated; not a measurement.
{"formula": "Ag2MnSnBr6", "space_group": "R-3", "property": "band gap", "method": {"name": "HSE06, without phonons or spin–orbit coupling, but for the values that name the coupling", "program": "dft", "known_error": "We have no test on such magnets, and in our tests on 44 magnetic insulators of 3d metals HSE06 missed the measured gap by 0.7 eV on average."}, "notes": ["Whether the gap is direct is judged in the zone of the magnetic cell, which is twice as large as the crystal's primitive cell and folds its bands.", "Excitations within a partly filled d shell can absorb light far below this gap.", "That is with the moments along c, and is only an estimate, since a magnet's band edges may be other states in the two methods.", "The remaining notes are on the crystal's structure and ground state.", "r²SCAN+U+rVV10 can choose the wrong magnetic order, or give one to a crystal that really has none."], "caution": "The crystal's structure or ground state is in some doubt; see the notes after the results.", "structure": {"cell": {"a": 6.986, "c": 19.977}, "sites": [["Ag", "6c", 0, 0, 0.3274], ["Mn", "3a", 0, 0, 0], ["Sn", "3b", 0, 0, 0.5], ["Br", "18f", 0.0002, 0.3139, 0.9211]], "relaxed_in": "r²SCAN+U+rVV10 (U = 1.7 eV on Mn)", "starting_structure": "a calculated one from the Alexandria database"}, "values": {"band_gap_eV": 3.44, "gap_type": "direct", "least_direct_gap_eV": 3.44, "band_gap_with_spin_orbit_eV": 3.36, "sizes_of_the_largest_moments_within_atomic_spheres_μB": {"Mn": 4.57}}, "ground_state": {"method": "r²SCAN+U+rVV10", "program": "dft", "energy_above_hull_meV_per_atom": 43, "band_gap_eV": 2.86, "band_gap_with_spin_orbit_eV": 2.79, "magnetic_order": "antiferromagnetic"}, "notes_on_the_results": {"notes": ["The gap with spin–orbit coupling is HSE06's, less the 0.08 eV that the coupling takes from the gap in r²SCAN+U+rVV10 on this structure.", "The remaining notes are on the crystal's structure and ground state.", "The crystal's relaxation moved far from the starting structure.", "The crystal's relaxation began in space group R3 with 10 atoms in the primitive cell, and ended within 0.03 Å of the higher symmetry of space group R-3."]}, "run_times": {"this_property": ["HSE06 single point with band energies (20 atoms, 18 k-points, bands at 8 k-points, spin-polarised): 1.7 min on 32 vCPUs (Intel Xeon)."]}}